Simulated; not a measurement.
{"material": "amorphous Hf₀.₈Ta₀.₂O₁.₂₈N₀.₅₅ on 4H-SiC", "family": "amorphous insulators on GaN and silicon carbide", "design": {"channel": "4H-SiC", "host": "Hf", "guest": "Ta", "share": 0.2, "nitrogen": 0.3}, "what": "one periodic stack of amorphous Hf₀.₈Ta₀.₂O₁.₂₈N₀.₅₅ and 4H-SiC(0001), with two interfaces", "formula": "Hf28Ta7C120H24N23O51Si120", "method": "Quenched from the melt with the learned potential PET-MAD, and partly relaxed in r²SCAN with the channel's inner planes held. The barriers use this stack's line-up, HSE06 edges for the channel, and dielectric-dependent PBE0 edges for the vibrating glass. The channel is two mirrored halves, whose backs are capped with hydrogen and face each other across a gap.", "check_against_measurements": {"summary": "Barriers for holes were compared with 18 photoemission values from three groups, mostly of simple oxides on GaN. A change of insulator within one group's values was 0.63 eV off, against 1.03 eV for predicting no change, but among the metal oxides alone it was hardly better than predicting no change. Barriers for electrons failed the same check (1.6 eV off, no better than no change), and oxynitrides, the interface's own dipole and the other properties are unchecked.", "properties": {"barrier for holes": {"bar": "missed, with an error in a change of 0.63 eV, where 0.5 was allowed and predicting no change gives 1.03", "least_change_taken_as_resolved": "0.65 eV"}}, "failed": {"barrier for electrons": "an error in a change of 1.63 eV, against a bar of 0.50 and 1.60 for predicting no change"}}, "known_limit": "Against 12 measured cases on GaN and SiC, ten of this method's conduction edges were within about 0.8 eV, as often high as low. MgO's was about 3 eV too low, and that of an oxide of Al and Ti 1.5 eV too high. So a change in the barrier for electrons between insulators was no better than predicting none.", "caveats": ["By our own rule, a cell is partly crystallised if its cations' strongest Bragg peak is over half a perfect crystal's. Glassy ones have 0.15 to 0.4 of it, and some lie between.", "The hybrid's gaps of these glasses can miss those of real films by about 2 eV either way. Silica's is 9.9 eV against a measured 8.9 (Afanas'ev and Stesmans, 2000), and MgO's barriers on GaN are 2.3 eV for holes and 0.1 for electrons, against a measured 1.2 and 2.8 (Supardan and colleagues, 2019)."], "against_photoemission": "This very pair wasn't compared. In the check's HfO₂ on 4H-SiC, the insulator's conduction edge over the channel's valence edge is 0.23 eV above one group's measured value, and the barrier for holes is 0.57 eV above one group's measured value. Nitrogen moves the valence edge, and this design may miss by another amount.", "quench_ps": 13.8, "partly_crystallised": false, "strongest_bragg_peak_of_the_cations": 0.236, "barriers_ev": {"electrons": 0.004, "holes": 0.971}, "r2scan_gap_at_one_k_point_ev": 2.584, "largest_force_left_ev_angstrom": 0.094, "structure_from_learned_potential": {"lattice_angstrom": [[9.228, 5.328, 0.0], [-9.228, 5.328, 0.0], [0.0, 0.0, 43.347]], "sites_fractional": [["Si", 0.9971, 0.501, 0.633], ["Si", 0.1602, 0.8306, 0.6335], ["Si", 0.9936, 0.001, 0.6336], ["Si", 0.1621, 0.335, 0.6312], ["Si", 0.3302, 0.6668, 0.6333], ["Si", 0.3272, 0.1669, 0.6328], ["Si", 0.4939, 0.4998, 0.6306], ["Si", 0.6632, 0.8347, 0.6322], ["Si", 0.4957, 0.0024, 0.632], ["Si", 0.6609, 0.3349, 0.6315], ["Si", 0.8298, 0.6684, 0.6323], ["Si", 0.8282, 0.1677, 0.6309], ["C", 0.1634, 0.6666, 0.6183], ["C", 0.3275, 0.9986, 0.6186], ["C", 0.1612, 0.1669, 0.6178], ["C", 0.3289, 0.501, 0.6172], ["C", 0.4969, 0.835, 0.6182], ["C", 0.4952, 0.3329, 0.6173], ["C", 0.6639, 0.6682, 0.6178], ["C", 0.8287, 0.0008, 0.6177], ["C", 0.6618, 0.1685, 0.6174], ["C", 0.8304, 0.5016, 0.6182], ["C", 0.9962, 0.8345, 0.6186], ["C", 0.9957, 0.3347, 0.6175], ["Si", 0.1661, 0.6666, 0.5746], ["Si", 0.3319, 0.9993, 0.5746], ["Si", 0.1656, 0.1665, 0.5744], ["Si", 0.3325, 0.5002, 0.5739], ["Si", 0.4994, 0.8336, 0.5744], ["Si", 0.499, 0.3329, 0.5739], ["Si", 0.6666, 0.6672, 0.5741], ["Si", 0.8327, 0.0001, 0.5742], ["Si", 0.6656, 0.1668, 0.5739], ["Si", 0.8331, 0.5005, 0.5743], ["Si", 0.9996, 0.8337, 0.5746], ["Si", 0.9995, 0.3338, 0.574], ["C", 0.1667, 0.5, 0.5597], ["C", 0.3333, 0.8333, 0.5597], ["C", 0.1667, 1.0, 0.5597], ["C", 0.3333, 0.3333, 0.5597], ["C", 0.5, 0.6667, 0.5597], ["C", 0.5, 0.1667, 0.5597], ["C", 0.6667, 0.5, 0.5597], ["C", 0.8333, 0.8333, 0.5597], ["C", 0.6667, 1.0, 0.5597], ["C", 0.8333, 0.3333, 0.5597], ["C", 0.0, 0.6667, 0.5597], ["C", 0.0, 0.1667, 0.5597], ["Si", 0.1667, 0.5, 0.516], ["Si", 0.3333, 0.8333, 0.516], ["Si", 0.1667, 1.0, 0.516], ["Si", 0.3333, 0.3333, 0.516], ["Si", 0.5, 0.6667, 0.516], ["Si", 0.5, 0.1667, 0.516], ["Si", 0.6667, 0.5, 0.516], ["Si", 0.8333, 0.8333, 0.516], ["Si", 0.6667, 1.0, 0.516], ["Si", 0.8333, 0.3333, 0.516], ["Si", 0.0, 0.6667, 0.516], ["Si", 0.0, 0.1667, 0.516], ["C", 0.1667, 0.6667, 0.5015], ["C", 0.3333, 0.0, 0.5015], ["C", 0.1667, 0.1667, 0.5015], ["C", 0.3333, 0.5, 0.5015], ["C", 0.5, 0.8333, 0.5015], ["C", 0.5, 0.3333, 0.5015], ["C", 0.6667, 0.6667, 0.5015], ["C", 0.8333, 0.0, 0.5015], ["C", 0.6667, 0.1667, 0.5015], ["C", 0.8333, 0.5, 0.5015], ["C", 0.0, 0.8333, 0.5015], ["C", 0.0, 0.3333, 0.5015], ["Si", 0.1667, 0.6667, 0.4579], ["Si", 0.3333, 0.0, 0.4579], ["Si", 0.1667, 0.1667, 0.4579], ["Si", 0.3333, 0.5, 0.4579], ["Si", 0.5, 0.8333, 0.4579], ["Si", 0.5, 0.3333, 0.4579], ["Si", 0.6667, 0.6667, 0.4579], ["Si", 0.8333, 0.0, 0.4579], ["Si", 0.6667, 0.1667, 0.4579], ["Si", 0.8333, 0.5, 0.4579], ["Si", 0.0, 0.8333, 0.4579], ["Si", 0.0, 0.3333, 0.4579], ["C", 1.0, 0.5, 0.4436], ["C", 0.1667, 0.8333, 0.4436], ["C", 0.0, 0.0, 0.4436], ["C", 0.1667, 0.3333, 0.4436], ["C", 0.3333, 0.6667, 0.4436], ["C", 0.3333, 0.1667, 0.4436], ["C", 0.5, 0.5, 0.4436], ["C", 0.6667, 0.8333, 0.4436], ["C", 0.5, 1.0, 0.4436], ["C", 0.6667, 0.3333, 0.4436], ["C", 0.8333, 0.6667, 0.4436], ["C", 0.8333, 0.1667, 0.4436], ["Si", 1.0, 0.5, 0.3999], ["Si", 0.1667, 0.8333, 0.3999], ["Si", 0.0, 0.0, 0.3999], ["Si", 0.1667, 0.3333, 0.3999], ["Si", 0.3333, 0.6667, 0.3999], ["Si", 0.3333, 0.1667, 0.3999], ["Si", 0.5, 0.5, 0.3999], ["Si", 0.6667, 0.8333, 0.3999], ["Si", 0.5, 1.0, 0.3999], ["Si", 0.6667, 0.3333, 0.3999], ["Si", 0.8333, 0.6667, 0.3999], ["Si", 0.8333, 0.1667, 0.3999], ["C", 0.1667, 0.6667, 0.3853], ["C", 0.3333, 0.0, 0.3853], ["C", 0.1667, 0.1667, 0.3853], ["C", 0.3333, 0.5, 0.3853], ["C", 0.5, 0.8333, 0.3853], ["C", 0.5, 0.3333, 0.3853], ["C", 0.6667, 0.6667, 0.3853], ["C", 0.8333, 0.0, 0.3853], ["C", 0.6667, 0.1667, 0.3853], ["C", 0.8333, 0.5, 0.3853], ["C", 0.0, 0.8333, 0.3853], ["C", 0.0, 0.3333, 0.3853], ["H", 0.1667, 0.6667, 0.3606], ["H", 0.3333, 0.0, 0.3606], ["H", 0.1667, 0.1667, 0.3606], ["H", 0.3333, 0.5, 0.3606], ["H", 0.5, 0.8333, 0.3606], ["H", 0.5, 0.3333, 0.3606], ["H", 0.6667, 0.6667, 0.3606], ["H", 0.8333, 0.0, 0.3606], ["H", 0.6667, 0.1667, 0.3606], ["H", 0.8333, 0.5, 0.3606], ["H", 0.0, 0.8333, 0.3606], ["H", 0.0, 0.3333, 0.3606], ["Si", 0.9999, 0.5025, 0.001], ["Si", 0.17, 0.8342, 0.9987], ["Si", 0.0041, 0.0043, 0.9987], ["Si", 0.1744, 0.3363, 0.9999], ["Si", 0.3358, 0.6666, 0.0014], ["Si", 0.3379, 0.1682, 0.9986], ["Si", 0.5029, 0.5015, 0.0016], ["Si", 0.6698, 0.836, 0.0014], ["Si", 0.5024, 0.0001, 0.0005], ["Si", 0.6698, 0.3337, 0.0006], ["Si", 0.8352, 0.6684, 0.9994], ["Si", 0.8375, 0.1701, 0.999], ["C", 0.1683, 0.6683, 0.0147], ["C", 0.3355, 0.0012, 0.0135], ["C", 0.1713, 0.1682, 0.0138], ["C", 0.3367, 0.5011, 0.0153], ["C", 0.5023, 0.8346, 0.015], ["C", 0.5019, 0.3333, 0.0143], ["C", 0.6697, 0.6687, 0.0147], ["C", 0.8373, 0.0031, 0.0142], ["C", 0.6691, 0.1668, 0.0144], ["C", 0.834, 0.502, 0.015], ["C", 0.0028, 0.8355, 0.0135], ["C", 0.0049, 0.3364, 0.0137], ["Si", 0.1666, 0.6671, 0.0582], ["Si", 0.3333, 0.0002, 0.0577], ["Si", 0.1674, 0.1666, 0.0577], ["Si", 0.3335, 0.4999, 0.0585], ["Si", 0.5004, 0.8338, 0.0584], ["Si", 0.4999, 0.3328, 0.0581], ["Si", 0.6676, 0.6671, 0.0583], ["Si", 0.8344, 0.0007, 0.0579], ["Si", 0.6672, 0.1666, 0.058], ["Si", 0.8334, 0.5006, 0.0583], ["Si", 0.0005, 0.8337, 0.0575], ["Si", 0.0009, 0.3338, 0.0577], ["C", 0.1667, 0.5, 0.0725], ["C", 0.3333, 0.8333, 0.0725], ["C", 0.1667, 1.0, 0.0725], ["C", 0.3333, 0.3333, 0.0725], ["C", 0.5, 0.6667, 0.0725], ["C", 0.5, 0.1667, 0.0725], ["C", 0.6667, 0.5, 0.0725], ["C", 0.8333, 0.8333, 0.0725], ["C", 0.6667, 1.0, 0.0725], ["C", 0.8333, 0.3333, 0.0725], ["C", 0.0, 0.6667, 0.0725], ["C", 0.0, 0.1667, 0.0725], ["Si", 0.1667, 0.5, 0.1162], ["Si", 0.3333, 0.8333, 0.1162], ["Si", 0.1667, 1.0, 0.1162], ["Si", 0.3333, 0.3333, 0.1162], ["Si", 0.5, 0.6667, 0.1162], ["Si", 0.5, 0.1667, 0.1162], ["Si", 0.6667, 0.5, 0.1162], ["Si", 0.8333, 0.8333, 0.1162], ["Si", 0.6667, 1.0, 0.1162], ["Si", 0.8333, 0.3333, 0.1162], ["Si", 0.0, 0.6667, 0.1162], ["Si", 0.0, 0.1667, 0.1162], ["C", 0.1667, 0.6667, 0.1307], ["C", 0.3333, 0.0, 0.1307], ["C", 0.1667, 0.1667, 0.1307], ["C", 0.3333, 0.5, 0.1307], ["C", 0.5, 0.8333, 0.1307], ["C", 0.5, 0.3333, 0.1307], ["C", 0.6667, 0.6667, 0.1307], ["C", 0.8333, 0.0, 0.1307], ["C", 0.6667, 0.1667, 0.1307], ["C", 0.8333, 0.5, 0.1307], ["C", 0.0, 0.8333, 0.1307], ["C", 0.0, 0.3333, 0.1307], ["Si", 0.1667, 0.6667, 0.1743], ["Si", 0.3333, 0.0, 0.1743], ["Si", 0.1667, 0.1667, 0.1743], ["Si", 0.3333, 0.5, 0.1743], ["Si", 0.5, 0.8333, 0.1743], ["Si", 0.5, 0.3333, 0.1743], ["Si", 0.6667, 0.6667, 0.1743], ["Si", 0.8333, 0.0, 0.1743], ["Si", 0.6667, 0.1667, 0.1743], ["Si", 0.8333, 0.5, 0.1743], ["Si", 0.0, 0.8333, 0.1743], ["Si", 0.0, 0.3333, 0.1743], ["C", 1.0, 0.5, 0.1887], ["C", 0.1667, 0.8333, 0.1887], ["C", 0.0, 0.0, 0.1887], ["C", 0.1667, 0.3333, 0.1887], ["C", 0.3333, 0.6667, 0.1887], ["C", 0.3333, 0.1667, 0.1887], ["C", 0.5, 0.5, 0.1887], ["C", 0.6667, 0.8333, 0.1887], ["C", 0.5, 1.0, 0.1887], ["C", 0.6667, 0.3333, 0.1887], ["C", 0.8333, 0.6667, 0.1887], ["C", 0.8333, 0.1667, 0.1887], ["Si", 1.0, 0.5, 0.2323], ["Si", 0.1667, 0.8333, 0.2323], ["Si", 0.0, 0.0, 0.2323], ["Si", 0.1667, 0.3333, 0.2323], ["Si", 0.3333, 0.6667, 0.2323], ["Si", 0.3333, 0.1667, 0.2323], ["Si", 0.5, 0.5, 0.2323], ["Si", 0.6667, 0.8333, 0.2323], ["Si", 0.5, 1.0, 0.2323], ["Si", 0.6667, 0.3333, 0.2323], ["Si", 0.8333, 0.6667, 0.2323], ["Si", 0.8333, 0.1667, 0.2323], ["C", 0.1667, 0.6667, 0.2469], ["C", 0.3333, 0.0, 0.2469], ["C", 0.1667, 0.1667, 0.2469], ["C", 0.3333, 0.5, 0.2469], ["C", 0.5, 0.8333, 0.2469], ["C", 0.5, 0.3333, 0.2469], ["C", 0.6667, 0.6667, 0.2469], ["C", 0.8333, 0.0, 0.2469], ["C", 0.6667, 0.1667, 0.2469], ["C", 0.8333, 0.5, 0.2469], ["C", 0.0, 0.8333, 0.2469], ["C", 0.0, 0.3333, 0.2469], ["H", 0.1667, 0.6667, 0.2716], ["H", 0.3333, 0.0, 0.2716], ["H", 0.1667, 0.1667, 0.2716], ["H", 0.3333, 0.5, 0.2716], ["H", 0.5, 0.8333, 0.2716], ["H", 0.5, 0.3333, 0.2716], ["H", 0.6667, 0.6667, 0.2716], ["H", 0.8333, 0.0, 0.2716], ["H", 0.6667, 0.1667, 0.2716], ["H", 0.8333, 0.5, 0.2716], ["H", 0.0, 0.8333, 0.2716], ["H", 0.0, 0.3333, 0.2716], ["O", 0.9916, 0.5124, 0.9629], ["O", 0.6516, 0.2059, 0.7234], ["O", 0.6631, 0.8338, 0.9631], ["N", 0.3832, 0.4828, 0.7832], ["O", 0.173, 0.6486, 0.7897], ["O", 0.2338, 0.9543, 0.8451], ["O", 0.329, 0.6598, 0.964], ["Hf", 0.543, 0.6686, 0.7651], ["Hf", 0.2814, 0.5663, 0.8132], ["O", 0.6606, 0.3412, 0.6701], ["Hf", 0.1612, 0.7747, 0.8708], ["Ta", 0.8195, 0.1091, 0.7495], ["Hf", 0.9944, 0.1685, 0.8166], ["O", 0.075, 0.4274, 0.9121], ["O", 0.6194, 0.8203, 0.9067], ["N", 0.4867, 0.282, 0.7862], ["O", 0.652, 0.4221, 0.8447], ["O", 0.4858, 0.0111, 0.7836], ["O", 0.1577, 0.3391, 0.6693], ["O", 0.8235, 0.6642, 0.6714], ["O", 0.3397, 0.2363, 0.8385], ["Hf", 0.3701, 0.0832, 0.809], ["O", 0.8531, 0.5222, 0.7821], ["Hf", 0.6726, 0.3499, 0.7604], ["N", 0.0121, 0.0093, 0.9585], ["O", 0.7843, 0.7456, 0.8501], ["N", 0.1187, 0.628, 0.7306], ["Ta", 0.0043, 0.8513, 0.9382], ["Hf", 0.321, 0.2922, 0.7588], ["O", 0.7968, 0.3644, 0.8934], ["Hf", 0.4299, 0.1249, 0.7057], ["N", 0.9941, 0.0454, 0.8534], ["O", 0.3839, 0.9253, 0.7223], ["N", 0.8422, 0.1692, 0.9598], ["N", 0.6204, 0.8839, 0.852], ["O", 0.1393, 0.8074, 0.6714], ["N", 0.3239, 0.8058, 0.904], ["Hf", 0.8102, 0.4816, 0.9328], ["Ta", 0.0695, 0.9561, 0.7582], ["Hf", 0.3265, 0.8131, 0.7629], ["Hf", 0.2037, 0.1104, 0.8719], ["N", 0.3209, 0.165, 0.6719], ["N", 0.9808, 0.0025, 0.6728], ["O", 0.0937, 0.3796, 0.7957], ["N", 0.9728, 0.8093, 0.7265], ["N", 0.4107, 0.1957, 0.8985], ["O", 0.1919, 0.2411, 0.9049], ["O", 0.2458, 0.3653, 0.724], ["Ta", 0.8314, 0.323, 0.6962], ["O", 0.4973, 0.5008, 0.6681], ["O", 0.6304, 0.4781, 0.9151], ["Hf", 0.4319, 0.6988, 0.8788], ["O", 0.6802, 0.3386, 0.963], ["O", 0.8553, 0.0747, 0.904], ["O", 0.6591, 0.6678, 0.7254], ["Hf", 0.8522, 0.664, 0.8166], ["O", 0.8468, 0.8087, 0.9077], ["Hf", 0.596, 0.2488, 0.8738], ["Hf", 0.0205, 0.2287, 0.9312], ["O", 0.8204, 0.1797, 0.6688], ["O", 0.6618, 0.8373, 0.6707], ["O", 0.2255, 0.9275, 0.7784], ["O", 0.1533, 0.1494, 0.7877], ["Ta", 0.8039, 0.9067, 0.8716], ["N", 0.9561, 0.3193, 0.7273], ["O", 0.9764, 0.6202, 0.8466], ["Hf", 0.3717, 0.0109, 0.9267], ["N", 0.8332, 0.6719, 0.9586], ["N", 0.1727, 0.8316, 0.958], ["N", 0.2194, 0.6168, 0.8569], ["N", 0.6806, 0.942, 0.7284], ["O", 0.0124, 0.6426, 0.9071], ["Hf", 0.1536, 0.1678, 0.6963], ["O", 0.9463, 0.2838, 0.8463], ["O", 0.394, 0.6833, 0.7337], ["N", 0.3344, 0.6655, 0.6727], ["Hf", 0.1961, 0.5091, 0.7027], ["N", 0.7956, 0.041, 0.7948], ["Hf", 0.9947, 0.4524, 0.8704], ["O", 0.5045, 0.5038, 0.9636], ["Hf", 0.8291, 0.8796, 0.706], ["O", 0.4312, 0.5603, 0.8444], ["O", 0.4312, 0.5512, 0.9094], ["O", 0.8118, 0.4911, 0.7198], ["Hf", 0.003, 0.4683, 0.7676], ["O", 0.9554, 0.8439, 0.793], ["Hf", 0.6798, 0.0102, 0.9334], ["Ta", 0.6048, 0.9663, 0.8142], ["O", 0.7979, 0.2692, 0.7741], ["O", 0.5773, 0.0856, 0.9067], ["Hf", 0.6386, 0.5096, 0.6973], ["O", 0.5034, 0.9967, 0.9621], ["N", 0.9921, 0.4964, 0.6736], ["O", 0.353, 0.1737, 0.9598], ["O", 0.5453, 0.1048, 0.8375], ["Hf", 0.1795, 0.6463, 0.9354], ["Hf", 0.3904, 0.3455, 0.9274], ["Hf", 0.5001, 0.4384, 0.8213], ["O", 0.1907, 0.3341, 0.9619], ["Hf", 0.6437, 0.6688, 0.9318], ["O", 0.6599, 0.6086, 0.7944], ["Hf", 0.4933, 0.8409, 0.6979], ["Ta", 0.0109, 0.6767, 0.7025], ["N", 0.4696, 0.7726, 0.7946], ["O", 0.1531, 0.9384, 0.903], ["N", 0.2488, 0.0997, 0.7314], ["O", 0.5132, 0.3465, 0.727], ["O", 0.4971, 0.0074, 0.6704], ["N", 0.9646, 0.055, 0.7374]]}, "structure_after_r2scan": {"lattice_angstrom": [[9.228, 5.328, 0.0], [-9.228, 5.328, 0.0], [0.0, 0.0, 43.347]], "sites_fractional": [["Si", 0.9978, 0.5001, 0.6329], ["Si", 0.1608, 0.8296, 0.6332], ["Si", 0.9942, 0.0001, 0.6336], ["Si", 0.163, 0.3342, 0.631], ["Si", 0.3306, 0.6656, 0.6331], ["Si", 0.3289, 0.1662, 0.6326], ["Si", 0.4951, 0.499, 0.6307], ["Si", 0.6639, 0.8339, 0.6321], ["Si", 0.4963, 0.0013, 0.6318], ["Si", 0.6615, 0.3338, 0.6314], ["Si", 0.8302, 0.6676, 0.6323], ["Si", 0.8288, 0.1668, 0.6306], ["C", 0.164, 0.6658, 0.6182], ["C", 0.3281, 0.9977, 0.6185], ["C", 0.1623, 0.1662, 0.6179], ["C", 0.33, 0.5001, 0.6172], ["C", 0.4975, 0.8341, 0.6182], ["C", 0.4961, 0.3324, 0.6172], ["C", 0.6644, 0.6675, 0.6178], ["C", 0.8293, 0.0, 0.6177], ["C", 0.6624, 0.1675, 0.6173], ["C", 0.8309, 0.5008, 0.6183], ["C", 0.9967, 0.8336, 0.6185], ["C", 0.9964, 0.3338, 0.6174], ["Si", 0.1662, 0.6664, 0.5745], ["Si", 0.332, 0.9991, 0.5745], ["Si", 0.1658, 0.1663, 0.5744], ["Si", 0.3326, 0.5, 0.574], ["Si", 0.4994, 0.8333, 0.5744], ["Si", 0.4991, 0.3328, 0.574], ["Si", 0.6667, 0.6671, 0.5741], ["Si", 0.8328, 0.9999, 0.5742], ["Si", 0.6656, 0.1667, 0.5739], ["Si", 0.8332, 0.5003, 0.5744], ["Si", 0.9995, 0.8334, 0.5746], ["Si", 0.9995, 0.3337, 0.574], ["C", 0.1667, 0.5, 0.5597], ["C", 0.3333, 0.8333, 0.5597], ["C", 0.1667, 1.0, 0.5597], ["C", 0.3333, 0.3333, 0.5597], ["C", 0.5, 0.6667, 0.5597], ["C", 0.5, 0.1667, 0.5597], ["C", 0.6667, 0.5, 0.5597], ["C", 0.8333, 0.8333, 0.5597], ["C", 0.6667, 1.0, 0.5597], ["C", 0.8333, 0.3333, 0.5597], ["C", 0.0, 0.6667, 0.5597], ["C", 0.0, 0.1667, 0.5597], ["Si", 0.1667, 0.5, 0.516], ["Si", 0.3333, 0.8333, 0.516], ["Si", 0.1667, 1.0, 0.516], ["Si", 0.3333, 0.3333, 0.516], ["Si", 0.5, 0.6667, 0.516], ["Si", 0.5, 0.1667, 0.516], ["Si", 0.6667, 0.5, 0.516], ["Si", 0.8333, 0.8333, 0.516], ["Si", 0.6667, 1.0, 0.516], ["Si", 0.8333, 0.3333, 0.516], ["Si", 0.0, 0.6667, 0.516], ["Si", 0.0, 0.1667, 0.516], ["C", 0.1667, 0.6667, 0.5015], ["C", 0.3333, 0.0, 0.5015], ["C", 0.1667, 0.1667, 0.5015], ["C", 0.3333, 0.5, 0.5015], ["C", 0.5, 0.8333, 0.5015], ["C", 0.5, 0.3333, 0.5015], ["C", 0.6667, 0.6667, 0.5015], ["C", 0.8333, 0.0, 0.5015], ["C", 0.6667, 0.1667, 0.5015], ["C", 0.8333, 0.5, 0.5015], ["C", 0.0, 0.8333, 0.5015], ["C", 0.0, 0.3333, 0.5015], ["Si", 0.1667, 0.6667, 0.4579], ["Si", 0.3333, 0.0, 0.4579], ["Si", 0.1667, 0.1667, 0.4579], ["Si", 0.3333, 0.5, 0.4579], ["Si", 0.5, 0.8333, 0.4579], ["Si", 0.5, 0.3333, 0.4579], ["Si", 0.6667, 0.6667, 0.4579], ["Si", 0.8333, 0.0, 0.4579], ["Si", 0.6667, 0.1667, 0.4579], ["Si", 0.8333, 0.5, 0.4579], ["Si", 0.0, 0.8333, 0.4579], ["Si", 0.0, 0.3333, 0.4579], ["C", 1.0, 0.5, 0.4436], ["C", 0.1667, 0.8333, 0.4436], ["C", 0.0, 0.0, 0.4436], ["C", 0.1667, 0.3333, 0.4436], ["C", 0.3333, 0.6667, 0.4436], ["C", 0.3333, 0.1667, 0.4436], ["C", 0.5, 0.5, 0.4436], ["C", 0.6667, 0.8333, 0.4436], ["C", 0.5, 1.0, 0.4436], ["C", 0.6667, 0.3333, 0.4436], ["C", 0.8333, 0.6667, 0.4436], ["C", 0.8333, 0.1667, 0.4436], ["Si", 1.0, 0.5, 0.3999], ["Si", 0.1667, 0.8333, 0.3999], ["Si", 0.0, 0.0, 0.3999], ["Si", 0.1667, 0.3333, 0.3999], ["Si", 0.3333, 0.6667, 0.3999], ["Si", 0.3333, 0.1667, 0.3999], ["Si", 0.5, 0.5, 0.3999], ["Si", 0.6667, 0.8333, 0.3999], ["Si", 0.5, 1.0, 0.3999], ["Si", 0.6667, 0.3333, 0.3999], ["Si", 0.8333, 0.6667, 0.3999], ["Si", 0.8333, 0.1667, 0.3999], ["C", 0.1667, 0.6667, 0.3853], ["C", 0.3333, 0.0, 0.3853], ["C", 0.1667, 0.1667, 0.3853], ["C", 0.3333, 0.5, 0.3853], ["C", 0.5, 0.8333, 0.3853], ["C", 0.5, 0.3333, 0.3853], ["C", 0.6667, 0.6667, 0.3853], ["C", 0.8333, 0.0, 0.3853], ["C", 0.6667, 0.1667, 0.3853], ["C", 0.8333, 0.5, 0.3853], ["C", 0.0, 0.8333, 0.3853], ["C", 0.0, 0.3333, 0.3853], ["H", 0.1667, 0.6667, 0.3606], ["H", 0.3333, 0.0, 0.3606], ["H", 0.1667, 0.1667, 0.3606], ["H", 0.3333, 0.5, 0.3606], ["H", 0.5, 0.8333, 0.3606], ["H", 0.5, 0.3333, 0.3606], ["H", 0.6667, 0.6667, 0.3606], ["H", 0.8333, 0.0, 0.3606], ["H", 0.6667, 0.1667, 0.3606], ["H", 0.8333, 0.5, 0.3606], ["H", 0.0, 0.8333, 0.3606], ["H", 0.0, 0.3333, 0.3606], ["Si", 0.0, 0.5006, 0.001], ["Si", 0.1709, 0.8327, 0.9987], ["Si", 0.004, 0.0027, 0.9988], ["Si", 0.1736, 0.3345, 0.0001], ["Si", 0.3357, 0.6648, 0.0015], ["Si", 0.338, 0.1672, 0.9988], ["Si", 0.5026, 0.4999, 0.0015], ["Si", 0.6692, 0.834, 0.0014], ["Si", 0.5029, 0.9993, 0.0005], ["Si", 0.6699, 0.3325, 0.0006], ["Si", 0.8352, 0.6667, 0.9994], ["Si", 0.8372, 0.1679, 0.9989], ["C", 0.1685, 0.6667, 0.0147], ["C", 0.336, 0.0003, 0.0135], ["C", 0.1711, 0.1669, 0.014], ["C", 0.3366, 0.4996, 0.0154], ["C", 0.5021, 0.8333, 0.015], ["C", 0.5023, 0.3325, 0.0144], ["C", 0.6695, 0.6672, 0.0146], ["C", 0.8368, 0.0011, 0.0142], ["C", 0.6692, 0.1659, 0.0144], ["C", 0.8343, 0.5006, 0.015], ["C", 0.0032, 0.834, 0.0135], ["C", 0.0044, 0.3347, 0.0138], ["Si", 0.1666, 0.6668, 0.0581], ["Si", 0.3334, 0.0, 0.0576], ["Si", 0.1674, 0.1664, 0.0577], ["Si", 0.3335, 0.4996, 0.0585], ["Si", 0.5003, 0.8335, 0.0583], ["Si", 0.4999, 0.3326, 0.058], ["Si", 0.6675, 0.6668, 0.0582], ["Si", 0.8342, 0.0004, 0.0578], ["Si", 0.6672, 0.1664, 0.0579], ["Si", 0.8334, 0.5004, 0.0582], ["Si", 0.0005, 0.8334, 0.0575], ["Si", 0.0007, 0.3334, 0.0577], ["C", 0.1667, 0.5, 0.0725], ["C", 0.3333, 0.8333, 0.0725], ["C", 0.1667, 1.0, 0.0725], ["C", 0.3333, 0.3333, 0.0725], ["C", 0.5, 0.6667, 0.0725], ["C", 0.5, 0.1667, 0.0725], ["C", 0.6667, 0.5, 0.0725], ["C", 0.8333, 0.8333, 0.0725], ["C", 0.6667, 1.0, 0.0725], ["C", 0.8333, 0.3333, 0.0725], ["C", 0.0, 0.6667, 0.0725], ["C", 0.0, 0.1667, 0.0725], ["Si", 0.1667, 0.5, 0.1162], ["Si", 0.3333, 0.8333, 0.1162], ["Si", 0.1667, 1.0, 0.1162], ["Si", 0.3333, 0.3333, 0.1162], ["Si", 0.5, 0.6667, 0.1162], ["Si", 0.5, 0.1667, 0.1162], ["Si", 0.6667, 0.5, 0.1162], ["Si", 0.8333, 0.8333, 0.1162], ["Si", 0.6667, 1.0, 0.1162], ["Si", 0.8333, 0.3333, 0.1162], ["Si", 0.0, 0.6667, 0.1162], ["Si", 0.0, 0.1667, 0.1162], ["C", 0.1667, 0.6667, 0.1307], ["C", 0.3333, 0.0, 0.1307], ["C", 0.1667, 0.1667, 0.1307], ["C", 0.3333, 0.5, 0.1307], ["C", 0.5, 0.8333, 0.1307], ["C", 0.5, 0.3333, 0.1307], ["C", 0.6667, 0.6667, 0.1307], ["C", 0.8333, 0.0, 0.1307], ["C", 0.6667, 0.1667, 0.1307], ["C", 0.8333, 0.5, 0.1307], ["C", 0.0, 0.8333, 0.1307], ["C", 0.0, 0.3333, 0.1307], ["Si", 0.1667, 0.6667, 0.1743], ["Si", 0.3333, 0.0, 0.1743], ["Si", 0.1667, 0.1667, 0.1743], ["Si", 0.3333, 0.5, 0.1743], ["Si", 0.5, 0.8333, 0.1743], ["Si", 0.5, 0.3333, 0.1743], ["Si", 0.6667, 0.6667, 0.1743], ["Si", 0.8333, 0.0, 0.1743], ["Si", 0.6667, 0.1667, 0.1743], ["Si", 0.8333, 0.5, 0.1743], ["Si", 0.0, 0.8333, 0.1743], ["Si", 0.0, 0.3333, 0.1743], ["C", 1.0, 0.5, 0.1887], ["C", 0.1667, 0.8333, 0.1887], ["C", 0.0, 0.0, 0.1887], ["C", 0.1667, 0.3333, 0.1887], ["C", 0.3333, 0.6667, 0.1887], ["C", 0.3333, 0.1667, 0.1887], ["C", 0.5, 0.5, 0.1887], ["C", 0.6667, 0.8333, 0.1887], ["C", 0.5, 1.0, 0.1887], ["C", 0.6667, 0.3333, 0.1887], ["C", 0.8333, 0.6667, 0.1887], ["C", 0.8333, 0.1667, 0.1887], ["Si", 1.0, 0.5, 0.2323], ["Si", 0.1667, 0.8333, 0.2323], ["Si", 0.0, 0.0, 0.2323], ["Si", 0.1667, 0.3333, 0.2323], ["Si", 0.3333, 0.6667, 0.2323], ["Si", 0.3333, 0.1667, 0.2323], ["Si", 0.5, 0.5, 0.2323], ["Si", 0.6667, 0.8333, 0.2323], ["Si", 0.5, 1.0, 0.2323], ["Si", 0.6667, 0.3333, 0.2323], ["Si", 0.8333, 0.6667, 0.2323], ["Si", 0.8333, 0.1667, 0.2323], ["C", 0.1667, 0.6667, 0.2469], ["C", 0.3333, 0.0, 0.2469], ["C", 0.1667, 0.1667, 0.2469], ["C", 0.3333, 0.5, 0.2469], ["C", 0.5, 0.8333, 0.2469], ["C", 0.5, 0.3333, 0.2469], ["C", 0.6667, 0.6667, 0.2469], ["C", 0.8333, 0.0, 0.2469], ["C", 0.6667, 0.1667, 0.2469], ["C", 0.8333, 0.5, 0.2469], ["C", 0.0, 0.8333, 0.2469], ["C", 0.0, 0.3333, 0.2469], ["H", 0.1667, 0.6667, 0.2716], ["H", 0.3333, 0.0, 0.2716], ["H", 0.1667, 0.1667, 0.2716], ["H", 0.3333, 0.5, 0.2716], ["H", 0.5, 0.8333, 0.2716], ["H", 0.5, 0.3333, 0.2716], ["H", 0.6667, 0.6667, 0.2716], ["H", 0.8333, 0.0, 0.2716], ["H", 0.6667, 0.1667, 0.2716], ["H", 0.8333, 0.5, 0.2716], ["H", 0.0, 0.8333, 0.2716], ["H", 0.0, 0.3333, 0.2716], ["O", 0.9921, 0.5094, 0.9629], ["O", 0.6555, 0.2041, 0.7234], ["O", 0.6639, 0.8312, 0.9631], ["N", 0.3871, 0.4809, 0.783], ["O", 0.1754, 0.6443, 0.7893], ["O", 0.237, 0.9523, 0.8454], ["O", 0.3288, 0.6572, 0.9642], ["Hf", 0.5466, 0.6658, 0.7652], ["Hf", 0.2823, 0.5628, 0.8131], ["O", 0.6614, 0.3386, 0.6701], ["Hf", 0.1606, 0.7716, 0.871], ["Ta", 0.8219, 0.1042, 0.7493], ["Hf", 0.9972, 0.1641, 0.816], ["O", 0.0775, 0.4262, 0.9117], ["O", 0.6212, 0.8163, 0.9064], ["N", 0.49, 0.2784, 0.7864], ["O", 0.654, 0.4168, 0.8447], ["O", 0.4878, 0.0066, 0.7839], ["O", 0.1601, 0.3376, 0.6691], ["O", 0.8244, 0.6642, 0.6714], ["O", 0.3424, 0.235, 0.8386], ["Hf", 0.3721, 0.0789, 0.8088], ["O", 0.8557, 0.5186, 0.782], ["Hf", 0.6758, 0.3466, 0.7606], ["N", 0.0125, 0.0054, 0.9587], ["O", 0.7888, 0.7426, 0.8499], ["N", 0.1234, 0.6274, 0.7304], ["Ta", 0.0061, 0.849, 0.9383], ["Hf", 0.3252, 0.2902, 0.7587], ["O", 0.7988, 0.3602, 0.8934], ["Hf", 0.4333, 0.123, 0.7054], ["N", 0.9963, 0.0436, 0.8532], ["O", 0.388, 0.9239, 0.7223], ["N", 0.8426, 0.1653, 0.9595], ["N", 0.6233, 0.8795, 0.8518], ["O", 0.1418, 0.8078, 0.6712], ["N", 0.3228, 0.8022, 0.9041], ["Hf", 0.8122, 0.4787, 0.9327], ["Ta", 0.073, 0.9544, 0.7575], ["Hf", 0.3283, 0.8096, 0.7626], ["Hf", 0.2068, 0.109, 0.8718], ["N", 0.3249, 0.1644, 0.6718], ["N", 0.9827, 0.0026, 0.6729], ["O", 0.0965, 0.3753, 0.795], ["N", 0.975, 0.8069, 0.7263], ["N", 0.4135, 0.1932, 0.8985], ["O", 0.1937, 0.2372, 0.9053], ["O", 0.2494, 0.3625, 0.7239], ["Ta", 0.8352, 0.3222, 0.6961], ["O", 0.5007, 0.4993, 0.6683], ["O", 0.6336, 0.4771, 0.9151], ["Hf", 0.4334, 0.6938, 0.8786], ["O", 0.6813, 0.3377, 0.9631], ["O", 0.8568, 0.071, 0.904], ["O", 0.6618, 0.6657, 0.7252], ["Hf", 0.8566, 0.6623, 0.8161], ["O", 0.8488, 0.8065, 0.9076], ["Hf", 0.5985, 0.2439, 0.8738], ["Hf", 0.0212, 0.2268, 0.931], ["O", 0.8216, 0.1789, 0.6685], ["O", 0.6627, 0.8362, 0.6705], ["O", 0.2284, 0.9241, 0.7781], ["O", 0.158, 0.1472, 0.7876], ["Ta", 0.807, 0.903, 0.8714], ["N", 0.9606, 0.3183, 0.7269], ["O", 0.9786, 0.6167, 0.8464], ["Hf", 0.3738, 0.0088, 0.9269], ["N", 0.8354, 0.6699, 0.9586], ["N", 0.1729, 0.8285, 0.958], ["N", 0.2214, 0.614, 0.857], ["N", 0.6828, 0.9402, 0.7279], ["O", 0.0122, 0.6406, 0.9074], ["Hf", 0.1585, 0.1671, 0.6957], ["O", 0.952, 0.2826, 0.8458], ["O", 0.3987, 0.6818, 0.7334], ["N", 0.3347, 0.663, 0.6725], ["Hf", 0.2003, 0.5063, 0.7025], ["N", 0.7971, 0.0357, 0.7947], ["Hf", 0.9965, 0.4494, 0.8701], ["O", 0.5054, 0.5016, 0.9636], ["Hf", 0.8316, 0.8761, 0.7056], ["O", 0.4303, 0.5544, 0.8446], ["O", 0.4331, 0.5479, 0.9093], ["O", 0.8169, 0.4907, 0.7193], ["Hf", 0.0051, 0.4648, 0.7674], ["O", 0.961, 0.8427, 0.793], ["Hf", 0.6803, 0.0053, 0.9332], ["Ta", 0.6074, 0.9622, 0.814], ["O", 0.8014, 0.2655, 0.7739], ["O", 0.5774, 0.0804, 0.9063], ["Hf", 0.6416, 0.5073, 0.6972], ["O", 0.5056, 0.9958, 0.9621], ["N", 0.9942, 0.4962, 0.6735], ["O", 0.3529, 0.172, 0.96], ["O", 0.548, 0.1004, 0.8375], ["Hf", 0.1805, 0.6422, 0.9355], ["Hf", 0.3924, 0.3421, 0.9275], ["Hf", 0.5039, 0.4357, 0.8214], ["O", 0.1871, 0.3318, 0.9622], ["Hf", 0.6449, 0.6661, 0.9319], ["O", 0.6638, 0.6056, 0.7944], ["Hf", 0.494, 0.8382, 0.6973], ["Ta", 0.0155, 0.6753, 0.7024], ["N", 0.4701, 0.7678, 0.7948], ["O", 0.1535, 0.937, 0.9031], ["N", 0.2518, 0.0972, 0.7311], ["O", 0.5172, 0.3446, 0.7274], ["O", 0.4975, 0.005, 0.6701], ["N", 0.9674, 0.0518, 0.7375]]}, "definitions": "The barrier for holes is the channel's valence edge less the insulator's, and that for electrons is the insulator's conduction edge less the channel's. By our own rule, the glass's valence edge passes over one filled level for every 20 anions, which in oxides usually puts it 0.2 to 0.7 eV under the highest, and with nitrogen can put it further. Its conduction edge passes over up to as many empty levels that are spread over fewer than ten atoms.", "run_times": ["r²SCAN and HSE06 on the channel's crystal (8 atoms): 8 s on 16 vCPUs (Intel Xeon).", "melt, quench and vibrations of the glass with PET-MAD, 6 runs (99 atoms): 2,297 to 2,352 s each on 4 vCPUs (AMD EPYC).", "r²SCAN relaxation of the glass in the DFT code, 6 runs (99 atoms): 277 to 513 s each on 16 vCPUs (Intel Xeon).", "levels of the glass in the DFT code, once with HSE06 and twice with dielectric-dependent PBE0, 6 runs (99 atoms): 551 to 1,464 s each on 16 vCPUs (Intel Xeon).", "melt and quench of the insulator on the channel with PET-MAD, 10 runs (277 atoms): 806 to 3,951 s each on 16 vCPUs (AMD EPYC, Intel Xeon).", "r²SCAN relaxation of the stack in the DFT code, 10 runs (373 atoms): 247 to 814 s each on 16 vCPUs (Intel Xeon)."]}